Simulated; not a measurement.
{"property": "capture of carriers at a defect's level", "host": "α-Al₂O₃", "formula": "Al2O3", "space_group": "R-3c", "defect": "Ga on a site of Al next to Ge on a site of Al", "symbol": "Ga_Al–Ge_Al", "level": "(-1/-2)", "series": ["Capture at the levels of Ga_Al–Ge_Al in α-Al₂O₃", "Capture at the (-1/-2) level of Ga_Al in α-Al₂O₃, alone and with a neighbouring defect", "Capture at the (-1/-2) level of Ge_Al in α-Al₂O₃, alone and with a neighbouring defect"], "method": "Every value is calculated by DFT, and not measured, in our plane-wave PAW DFT code. Each is under its method's name: the screened hybrid HSE06; DD-r²SCAN, which is r²SCAN with a share of 1/ε∞ = 0.322 of unscreened exact exchange; the middle-range hybrid HISS; or plain r²SCAN, whose gap is too narrow. The cell has 190 sites, on r²SCAN's lattice, with one mean-value k-point and smooth cutoffs centred on 510 eV (HSE06 and HISS) and 540 eV (DD-r²SCAN and r²SCAN). Each charge's start came from a search of many sites, shapes and spins in r²SCAN and HSE06, on an earlier build. HSE06 relaxed those starts. To find two states that a downhill path joins, one charge's structure is then given the other charge and relaxed. Each method relaxed both states at those spins, and followed each along the line through the minima, with closed shells kept unpolarised. Lower electronic states were searched for at both minima's structures, and not at the other points. The points take a looser SCF tolerance than the default, which moved a test's energy by under 0.2 meV. Where the carrier leaves its orbital on the defect, the difference of the two curves is extended as a straight line. Levels have Kumagai and Oba's correction (Phys. Rev. B 89, 195205), and count from that method's own band edges. The ions beyond the cell are added, as a second vibration that a point charge displaces, to the relaxation energies, Huang–Rhys factors, light, barriers and cross-sections. Cross-sections follow Alkauskas, Yan and Van de Walle (Phys. Rev. B 90, 075202), on each method's anharmonic curves. All take HSE06's electron–phonon coupling with the bands within 26 meV of the edge, uncorrected for the cell's charge, and a point charge's Sommerfeld factor at HSE06's harmonic mean mass. That analysis is by our own code. There is no spin–orbit coupling, dispersion term, vibrational entropy or narrowing of the gap by vibrations.", "lab_check": {"result": "This kind missed most of the marks that were set before it was compared with measurements. Only its levels passed. The figures are HSE06's, mostly for Si, Ge and GaN, and no gate oxide or silicon nitride was checked.", "levels": "Passed in HSE06 and DD-r²SCAN, and missed in the other two. 55 of 57 were found, and missed by 0.13 eV on average (10% of the gap), and by up to 0.67. DD-r²SCAN's missed by 0.13, HISS's by 0.18 and r²SCAN's by 0.28. Differences within a host missed by 0.14 eV, which is 90% of their mean size, though those over 0.2 eV had the right sign in 93% of pairs. The only three in oxides (Ga₂O₃ and ZnO) were all about 0.4 eV too shallow (34 to 71% of their depth). HSE06's gaps of GaN and AlN are 8% too narrow, and the other hybrids' 5 to 16% too wide. Oxides' gaps may be further off.", "relaxation_energies": "Missed. 20 were too large by 0.17 eV on average (53% of the measured mean), as an offset and not a factor, and the other hybrids' were larger still. In GaN about 0.07 eV of that comes from how the measured ones are defined. Changes within a host were good to 28%, and those over 0.1 eV had the right sign in 96% of pairs. Ten phonon energies were 37% too low, largely as they leave out the ions beyond the cell.", "light": "Missed. All 16 energies were too low, by 0.45 eV on average (17%; DD-r²SCAN's missed by 12% and HISS's by 11%) and by up to 1.3 in ZnO, though changes over 0.2 eV within a host all had the right sign. Ten widths in GaN were within 11% on average, but their order was unreliable.", "cross_sections": "Missed badly. 30 of 44 got a value. The 16 that release under three times their relaxation energy were off by a median factor of 10, and by up to 10⁵. The other 14 were off by a median factor of about 6,000, and by up to 10¹⁰ or more, nearly all too low, as were all 7 at attractive centres.", "barriers": "Missed. The cross-sections' own had a value for only 11, which missed by 0.02 eV on average, or as much as their size. Of the 16 classical barriers on the curves, 8 were under 0.1 eV, and the rest were 0.12 to 2.3 eV. So a high barrier or a small cross-section here doesn't show that the real capture is slow."}, "known_error": "A random sample, of 69 levels of 25 defects, was repeated in HSE06 in a cell about twice as large, at one k-point. In gaps over 2 eV the levels moved by 0.3% of the gap on average, the relaxation energies by 1.5% of their mean and the barriers by 5% of theirs. In narrower gaps those were 1.3%, 7% and 27%, the last mostly in a few cases. Cross-sections typically moved under twofold, but at worst by over 10⁵ (in Ge). By the later, fuller set of those repeats, about one in nine distances between the minima, and one in seven Huang–Rhys factors, moved by 10% or more. Searching 26 crossings in all coordinates changed their barriers by about 20% of their mean, and lowered 5 by over 0.1 eV. In a small cell, VASP's HSE06 repeated 172 sums of the two relaxation energies to 0.3% of their mean in the wider gaps, and to 0.5% in the narrower. In one more it ended in another electronic state, and was 55% higher. A barrier that rests on an extended curve is rough. Searching 61 defects again, with three times the random moves, found a lower state at 7 of their 183 stable charges (4%).", "definitions": "Q is the mass-weighted distance along the straight line from the higher charge's minimum (x = 0) to the lower's (x = 1). A charge's relaxation energy is its energy at the other's structure above its own minimum. Its phonon energy is from the cell's curvature along Q about that minimum, and its Huang–Rhys factor counts the phonons in its relaxation. A barrier on the curves is the least classical energy at which the two states meet, with the carrier at its band's edge. Tunnelling or a crossing off the line can make a real activation energy far lower, and a repulsive centre's field adds to it. Marcus's is (released − λ)²/4λ, for the mean relaxation energy λ, where the two are within twofold. A capture is inverted if it releases more than the final charge's relaxation energy. Light's energies are vertical ones, between the level and that band's edge. They're given where they lie in the gap and both charges keep the carrier on the defect, and don't show that it glows. A width is at half height, for a Gaussian. It takes one vibration along the line for all those in the cell, and so is narrower than they would give wherever soft and stiff ones both take part. A cross-section is for direct capture by many phonons alone, into one final structure, and is the coefficient over √(3kT/m), with the density-of-states mass. It leaves out capture through excited or hydrogen-like states, other vibrations, Auger capture and light, so a real one can be far larger. The carrier is taken to be in its band, though many oxides trap holes by themselves. A host's atom between the sites, with an empty site beside it, has sometimes just swung aside by about 1 Å, with its bonds whole. A small v is a vacancy.", "notes_with_values_in_HSE06_unless_they_name_another_method": ["Some of these results are doubtful; see the notes after them."], "band_gap_eV": {"HSE06": 8.11, "DD-r²SCAN": 10.15, "HISS": 9.45, "r²SCAN": 7.15}, "level_above_valence_band_eV": {"HSE06": 7.74, "DD-r²SCAN": 8.68, "HISS": 8.36, "r²SCAN": 6.91}, "distance_between_the_minima_u½Å": {"HSE06": 4.56, "DD-r²SCAN": 4.57, "HISS": 4.5, "r²SCAN": 4.53}, "longest_move_of_an_atom_Å": {"HSE06": 0.49, "DD-r²SCAN": 0.49, "HISS": 0.48, "r²SCAN": 0.49}, "part_of_each_relaxation_energy_from_ions_beyond_the_cell_eV": 0.39, "states": [{"charge": -1, "net_spin_μB": 0, "structure_in_HSE06": "One Ga lies on a 6-fold site of Al, with 6 O at 1.87 to 2.12 Å. One Ge lies on a 6-fold site of Al, with 6 O at 2.05 to 2.31 Å. Those two atoms are 2.87 Å apart.", "relaxation_energy_eV": {"HSE06": 1.8, "DD-r²SCAN": 1.84, "HISS": 1.84, "r²SCAN": 1.79}, "phonon_energy_meV": {"HSE06": 27, "DD-r²SCAN": 27, "HISS": 28, "r²SCAN": 27}, "Huang_Rhys_factor": {"HSE06": 55.0, "DD-r²SCAN": 57.0, "HISS": 56.0, "r²SCAN": 55.0}}, {"charge": -2, "net_spin_μB": 1, "structure_in_HSE06": "One Ga lies on a 6-fold site of Al, with 6 O at 1.82 to 2.22 Å. One Ge lies 0.77 Å from a 6-fold site of Al, with 3 O at 2.04 to 2.05 Å. Those two atoms are 2.98 Å apart.", "relaxation_is_a_rough_one_from_an_extended_curve_in": "HSE06, HISS and r²SCAN", "relaxation_energy_eV": {"HSE06": 1.91, "DD-r²SCAN": 2.12, "HISS": 2.11, "r²SCAN": 1.83}, "phonon_energy_meV": {"HSE06": 25, "DD-r²SCAN": 25, "HISS": 26, "r²SCAN": 24}, "Huang_Rhys_factor": {"HSE06": 66.0, "DD-r²SCAN": 72.0, "HISS": 70.0, "r²SCAN": 63.0}}], "electron_capture": {"reaction": "Ga_Al–Ge_Al(-1) + e⁻ → Ga_Al–Ge_Al(-2)", "centre": "repulsive", "energy_released_eV": {"HSE06": 0.38, "DD-r²SCAN": 1.47, "HISS": 1.08, "r²SCAN": 0.24}, "barrier_on_the_curves_eV": {"DD-r²SCAN": 0.05}, "Marcus's_barrier_eV": {"HSE06": 0.29, "DD-r²SCAN": 0.03, "HISS": 0.1, "r²SCAN": 0.34}, "absorbed_light_that_frees_the_carrier_eV": {"HSE06": 2.17, "DD-r²SCAN": 3.31, "HISS": 2.92, "r²SCAN": 2.03}, "doubts_on_the_cross_section": "The coupling along the line is very weak, as it is where symmetry forbids it, so other vibrations, or a band just past the edge, may carry the capture.", "direct_multiphonon_cross_section_at_300_K_cm²": {"HSE06": 4.7e-24, "DD-r²SCAN": 1e-19, "HISS": 7.6e-21, "r²SCAN": "under 1e-24"}, "its_range_among_the_hybrids_in_decades": 4.3, "in_HSE06": {"coupling_eV_per_u½Å": 0.0018, "coupling_taken_at": "Ga_Al–Ge_Al(-2)", "Sommerfeld_factor_at_300_K": 0.011, "coefficient_at_300_K_cm³_per_s": 8.9e-17, "cross_section_cm²": {"150 K": "under 1e-24", "450 K": 1.9e-22}, "its_activation_energy_near_300_K_eV": 0.27}}, "hole_capture": {"reaction": "Ga_Al–Ge_Al(-2) + h⁺ → Ga_Al–Ge_Al(-1)", "centre": "attractive", "energy_released_eV": {"HSE06": 7.74, "DD-r²SCAN": 8.68, "HISS": 8.36, "r²SCAN": 6.91}, "barrier_on_the_curves_eV": {"HSE06": "over 2.5", "DD-r²SCAN": "over 2.5", "HISS": "over 2.5", "r²SCAN": "over 2.5"}, "Marcus's_barrier_eV": {"HSE06": "over 2.5", "DD-r²SCAN": "over 2.5", "HISS": "over 2.5", "r²SCAN": "over 2.5"}, "emitted_light_eV": {"HSE06": 5.94, "DD-r²SCAN": 6.84, "HISS": 6.52, "r²SCAN": 5.13}, "its_width_at_0_K_eV": {"HSE06": 0.61, "DD-r²SCAN": 0.61, "HISS": 0.62, "r²SCAN": 0.61}, "doubts_on_the_cross_section": "In HSE06 the capture releases over three times its relaxation energy, where one vibration gives far too little, and other routes usually take over. The coupling along the line is very weak, as it is where symmetry forbids it, so other vibrations, or a band just past the edge, may carry the capture. An attractive centre often captures much faster through its hydrogen-like states.", "direct_multiphonon_cross_section_at_300_K_cm²": {"HSE06": "under 1e-24", "DD-r²SCAN": "under 1e-24", "HISS": "under 1e-24", "r²SCAN": "under 1e-24"}, "in_HSE06": {"coupling_eV_per_u½Å": 0.0031, "coupling_taken_at": "Ga_Al–Ge_Al(-2)", "Sommerfeld_factor_at_300_K": 31.0}}, "agreement_between_methods": {"the_level_lies": {"in the gap's upper half": "HSE06, DD-r²SCAN, HISS and r²SCAN"}, "the_lower_barrier_on_the_curves_is": {"the electron's": "HSE06, DD-r²SCAN, HISS and r²SCAN"}, "the_electron's_capture_is": {"not inverted": "HSE06, DD-r²SCAN, HISS and r²SCAN"}, "the_hole's_capture_is": {"inverted": "HSE06, DD-r²SCAN, HISS and r²SCAN"}, "range_of_λ_among_the_hybrids_as_percent_of_its_mean": 7}, "atoms_in_HSE06": {"orbital_that_takes_the_carrier": "By Löwdin's projections at x = 0.4 and one k-point, which can make like atoms differ, it has 64% on Ge1 (mostly p), and 3% on the half of the atoms that is furthest from the defect.", "bonds_and_near_distances_that_change_most_Å_from_-1_to_-2": ["O10–Ge1 2.293 → 2.744", "O9–Ge1 2.292 → 2.739", "O1–Ge1 2.314 → 2.747", "O8–Ga1 2.123 → 2.220", "Al2–O13 2.030 → 2.123", "Al1–O12 2.023 → 2.116"], "columns": "atom | place at x = 0, in Å from the defect's middle | move to x = 1, in Å | moments at x = 0 and 1, in μB | Bader charges likewise", "nearest_atoms": ["Ga1 | 0.00 -1.38 0.41 | -0.01 0.08 0.03 | 0.00 0.01 | 2.04 2.04", "Ge1 | 0.00 1.38 -0.41 | 0.00 -0.02 -0.49 | 0.00 0.51 | 1.42 0.80", "O1 | -0.78 0.06 1.32 | -0.03 -0.01 0.05 | 0.00 0.03 | -1.56 -1.58", "O2 | 1.72 -1.52 1.21 | 0.00 -0.01 0.01 | 0.00 0.00 | -1.62 -1.63", "O3 | -0.96 -2.82 1.20 | 0.01 0.02 0.00 | 0.00 0.00 | -1.62 -1.63", "O4 | 0.89 -0.39 -1.06 | 0.04 -0.06 0.01 | 0.00 0.02 | -1.58 -1.59", "O5 | 1.09 3.00 -1.02 | 0.03 0.06 0.02 | 0.00 0.02 | -1.66 -1.67", "O6 | -1.49 -1.40 -1.01 | 0.00 0.00 0.00 | 0.00 0.00 | -1.66 -1.66", "O7 | -1.99 1.49 -1.02 | -0.06 -0.01 0.02 | 0.00 0.02 | -1.67 -1.67", "O8 | 0.74 -2.77 -1.01 | 0.00 -0.03 -0.01 | 0.00 0.00 | -1.66 -1.67", "O9 | 1.54 1.40 1.28 | 0.03 -0.01 0.06 | 0.00 0.03 | -1.67 -1.71", "O10 | -0.81 2.69 1.28 | -0.01 0.03 0.05 | 0.00 0.03 | -1.67 -1.71", "Al1 | 2.39 2.75 0.36 | -0.06 -0.04 0.03 | 0.00 0.01 | 2.59 2.59", "Al2 | -2.40 2.73 0.36 | 0.07 -0.03 0.03 | 0.00 0.01 | 2.59 2.59", "O11 | -0.73 2.84 -3.12 | -0.05 0.08 -0.04 | 0.00 0.04 | -1.73 -1.75", "Al3 | 0.00 1.36 -3.97 | 0.00 0.00 0.15 | 0.00 0.07 | 2.59 2.57", "O12 | 3.20 4.04 -0.97 | 0.02 0.01 -0.01 | 0.00 0.00 | -1.72 -1.72", "O13 | -3.93 2.80 -0.97 | -0.02 0.01 -0.01 | 0.00 0.00 | -1.72 -1.72"]}, "curves_in_HSE06": {"columns": "x | Q in u½Å | the cell's energy in eV above its own minimum, of Ga_Al–Ge_Al(-1) | of Ga_Al–Ge_Al(-2). Brackets mark a point that the curve leaves out, as one charge's electrons are changing their state there or before it, and a dash one that wasn't obtained.", "points": ["-1.05 | -4.78 | 2.634 | (3.749)", "-0.80 | -3.64 | 1.427 | (2.553)", "-0.55 | -2.49 | 0.624 | (1.759)", "-0.29 | -1.31 | 0.162 | (1.303)", "0.00 | 0.00 | 0.000 | (1.129)", "0.20 | 0.91 | 0.069 | (0.944)", "0.40 | 1.82 | 0.264 | 0.547", "0.60 | 2.73 | 0.562 | 0.240", "0.80 | 3.65 | 0.946 | 0.059", "1.00 | 4.56 | 1.400 | 0.000", "1.31 | 5.96 | 2.219 | 0.142", "1.63 | 7.41 | 3.274 | 0.630", "1.91 | 8.70 | 4.502 | 1.450", "2.17 | 9.88 | 6.036 | 2.667"]}, "host_crystal": {"primitive_cell_Å": ["-4.7596 0.0000 0.0000", "2.3798 -4.1219 0.0000", "-2.3798 1.3740 4.3321"], "supercell_matrix": [[-2, -3, -1], [0, 2, -1], [3, 0, -1]], "nearest_image_Å": 12.7, "means_over_directions_in_r²SCAN": {"optical_permittivity": 3.1, "static_permittivity": 10.1, "mean_longitudinal_optical_phonon_meV": 108}, "masses_of_one_band_and_valley_in_HSE06": {"electron": {"density_of_states": 0.38, "harmonic_mean": 0.38}, "hole": {"density_of_states": 2.1, "harmonic_mean": 0.9}}}, "notes_on_the_results": {"notes_with_values_in_HSE06_unless_they_name_another_method": ["Ga_Al–Ge_Al(-2) is never the lowest charge (a negative U), by at least 0.03 eV: -1 and -3 are equal at 7.71 eV from the valence band's edge."]}, "run_times": ["HSE06 relaxation and search for lower electronic states in our DFT code, 3 runs (190 atoms): 20 to 31 s each on one H100.", "HSE06 in our DFT code: both charges' relaxations, the points of both curves, and the searches for lower electronic states (190 atoms): 168 s on one H100.", "HSE06 relaxation of the perfect supercell, and band edges in the primitive cell, in our DFT code (190 atoms): 22 s on one H200.", "HSE06 electron–phonon couplings with the band edges in our DFT code (190 atoms): 77 s on one H100.", "DD-r²SCAN in our DFT code: both charges' relaxations, the points of both curves, and the searches for lower electronic states (190 atoms): 192 s on one H100.", "DD-r²SCAN relaxation of the perfect supercell, and band edges in the primitive cell, in our DFT code (190 atoms): 14 s on one H200.", "HISS in our DFT code: both charges' relaxations, the points of both curves, and the searches for lower electronic states (190 atoms): 247 s on one H100.", "HISS relaxation of the perfect supercell, and band edges in the primitive cell, in our DFT code (190 atoms): 28 s on one H200.", "r²SCAN in our DFT code: both charges' relaxations, the points of both curves, and the searches for lower electronic states (190 atoms): 903 s on 32 vCPUs (Intel Xeon 6975P-C).", "r²SCAN relaxation of the perfect supercell, and band edges in the primitive cell, in our DFT code (190 atoms): 12 s on 32 vCPUs (AMD EPYC)."]}